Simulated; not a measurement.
{"formula": "Bi4(P2Se6)3", "space_group": "P-1", "property": "effective masses", "method": {"name": "r²SCAN+rVV10 without spin–orbit coupling or phonons, as the bare bands' conductivity masses, averaged over each edge's carriers at 300 K", "program": "The DFT code and BoltzTraP2 26.3.1"}, "notes": ["A carrier's mass is the harmonic mean over directions.", "The distance to the next band is the least at one k-point, among the states within 0.1 eV of the edge.", "Spin–orbit coupling on its heavy atoms can change the masses markedly.", "Coordinates of k are in the reciprocal axes of the conventional cell.", "The remaining notes are on the crystal's structure and ground state.", "Without spin–orbit coupling, the gap in r²SCAN+rVV10 of a compound of Pb, Bi or Po can be far wider than the real one, as it is in PbTe and Bi₂Te₃.", "With spin–orbit coupling a gap in r²SCAN+rVV10 is usually too narrow, so it needn't be nearer the real one than the gap without."], "caution": "Some of these results are doubtful; see the notes after them.", "structure": {"cell": {"a": 6.796, "b": 12.261, "c": 17.899, "alpha": 93.81, "beta": 90.43, "gamma": 91.58}, "sites": [["Bi", "2i", 0.0211, 0.1001, 0.1128], ["Bi", "2i", 0.0664, 0.4673, 0.8108], ["Bi", "2i", 0.4317, 0.9721, 0.3103], ["Bi", "2i", 0.4704, 0.6053, 0.6158], ["P", "2i", 0.0525, 0.1647, 0.7716], ["P", "2i", 0.0611, 0.4894, 0.4423], ["P", "2i", 0.0732, 0.8248, 0.113], ["P", "2i", 0.4278, 0.4131, 0.1512], ["P", "2i", 0.4308, 0.0792, 0.4872], ["P", "2i", 0.4523, 0.7468, 0.8197], ["Se", "2i", 0.1168, 0.9888, 0.7494], ["Se", "2i", 0.1203, 0.3179, 0.4193], ["Se", "2i", 0.1432, 0.6553, 0.0835], ["Se", "2i", 0.155, 0.3782, 0.0861], ["Se", "2i", 0.1593, 0.4362, 0.6271], ["Se", "2i", 0.1725, 0.7771, 0.3009], ["Se", "2i", 0.1651, 0.0294, 0.4216], ["Se", "2i", 0.1677, 0.1043, 0.9519], ["Se", "2i", 0.1986, 0.7008, 0.7463], ["Se", "2i", 0.3009, 0.1887, 0.244], ["Se", "2i", 0.3144, 0.2706, 0.779], ["Se", "2i", 0.3273, 0.9396, 0.114], ["Se", "2i", 0.3344, 0.5949, 0.446], ["Se", "2i", 0.3514, 0.8501, 0.5869], ["Se", "2i", 0.3552, 0.5102, 0.9203], ["Se", "2i", 0.3643, 0.1668, 0.5938], ["Se", "2i", 0.3753, 0.5095, 0.258], ["Se", "2i", 0.3886, 0.8322, 0.9267]], "relaxed_in": "r²SCAN+rVV10", "starting_structure": "a measured one from the Crystallography Open Database"}, "values": {"electron_mass_mₑ": 1.1, "electron_masses_by_direction_mₑ": {"at 7° from b": 0.69, "at 7° from the normal to the bc plane": 1.0, "normal to the ab plane": 2.5}, "electron_density_of_states_mass_mₑ": 1.5, "effective_density_of_conduction_states_at_300_K_per_cm3": 4.8e+19, "conduction_bottom_at": "zone-boundary point k = (0.5, 0, 0)", "distance_to_the_next_conduction_band_eV": 0.02, "hole_mass_mₑ": 5.0, "hole_masses_by_direction_mₑ": {"at 21° from [11−1]": 3.8, "at 19° from [011]": 5.3, "at 36° from [1−11]": 6.5}, "hole_density_of_states_mass_mₑ": 4.8, "effective_density_of_valence_states_at_300_K_per_cm3": 2.7e+20, "valence_top_at": "near k = (−0.17, 0.28, 0.25)", "distance_to_the_next_valence_band_eV": 0.01}, "ground_state": {"method": "r²SCAN+rVV10", "program": "dft", "energy_above_hull_meV_per_atom": 0, "magnetic_order": "none"}, "notes_on_the_results": {"notes": ["The remaining notes are on the crystal's structure and ground state.", "The ground state's band edges weren't searched for again with spin–orbit coupling, so its gap with that may be too wide."], "on_the_method": {"known_error": "We have no test on bands as narrow as its holes', whose masses depend strongly on the functional, and whose real carriers often hop as small polarons."}}, "run_times": {"this_property": ["r²SCAN+rVV10 single point with band energies, 7 runs (56 atoms, 6 k-points): from 18 s (bands at 2 k-points) to 8.1 min (bands at 320 k-points) on 16 vCPUs (AMD EPYC), summing to 27 min.", "BoltzTraP2, band interpolation and Boltzmann transport (56 atoms, 19 bands, 448 irreducible k-points): 12 s on 4 vCPUs (AMD EPYC).", "Together these used 7.3 vCPU-hours."]}}